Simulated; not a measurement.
{"formula": "Cu2CdGeSeS3", "space_group": "Cm", "property": "pair of antisites", "of": {"defect": "Cd and Cu on each other's sites", "charge": 0}, "method": {"name": "r²SCAN supercell, relaxed in a fixed cell", "program": "dft", "known_error": "It wasn't checked against measurement; in our tests larger cells changed it by up to 0.52 eV, and may change it by more where the two atoms aren't neighbours or leave their sites."}, "notes": ["Two nearby atoms of unlike elements, from among Cd, Cu and Ge, were exchanged in a supercell of 64 atoms that repeats every 11.1 Å, and all atoms were relaxed in the fixed cell.", "Only the neutral defect was calculated, though in a crystal with a gap a charged one may cost less.", "The remaining notes are on the crystal's structure and ground state.", "r²SCAN puts Cu's and Ag's filled d levels too high, so such a compound's gap is typically 0.6 to 1.1 eV too narrow, and can close."], "values": {"energy_to_exchange_two_nearby_atoms_eV": 0.35}, "structure": {"cell": {"a": 7.872, "b": 7.862, "c": 6.581, "beta": 126.17}, "sites": [["Cu", "4b", 0, 0.2353, 0], ["Cd", "2a", 0.4909, 0, 0.4775], ["Ge", "2a", 0.9838, 0, 0.4829], ["Se", "2a", 0.3571, 0, 0.762], ["S", "2a", 0.8914, 0, 0.7488], ["S", "4b", 0.3561, 0.2743, 0.2184]], "relaxed_in": "r²SCAN", "starting_structure": "a calculated one from the Open Quantum Materials Database"}, "ground_state": {"method": "r²SCAN", "program": "dft", "energy_above_hull_meV_per_atom": 14, "magnetic_order": "none"}, "notes_on_the_results": {"notes": ["The cheapest pair is Cd–Cu (3.73 Å), whose exchange takes 0.35 eV.", "The mean distance to the atoms that were nearest to each site goes from 2.57 to 2.36 Å with Cu on Cd's site (1 Se and 3 S, which end at 2.31 to 2.47 Å) and from 2.33 to 2.55 Å with Cd on Cu's site (1 Se and 3 S).", "The crystal's gap in r²SCAN is 0.61 eV, and the swap leaves no level deep in it, and no free electrons or holes.", "A learned potential (PET-OMat) gave DFT its first guesses, and found no other low minimum by pushing the atoms around this pair, leaving aside any in which it goes back. Also relaxed: Cd–Cu (3.88 Å), at the same energy; Cd–Cu (3.98 Å), at the same energy; Cd–Cu (3.80 Å), 0.01 eV higher. Further pairs were relaxed only with that potential, which puts Cd–Ge (4.01 Å), Cd–Ge (3.86 Å), Cu–Ge (3.74 Å) and 4 more higher, though it can misrank them."]}, "run_times": {"this_property": ["The learned potential PET-OMat, relaxations of a supercell with an antisite pair (64 atoms, 11 defect positions): 47 s on 16 vCPUs (AMD EPYC).", "r²SCAN relaxation in a fixed cell, 4 runs (64 atoms, 2×2×2 k-mesh, 4 steps): 88 s to 5.8 min each on 4 vCPUs, summing to 14 min.", "r²SCAN relaxation in a fixed cell (64 atoms, 2×2×2 k-mesh, 5 steps): 39 s on 16 vCPUs (AMD EPYC).", "r²SCAN single point, 6 runs (64 atoms): from 41 s (2×2×2 k-mesh, spin-polarised) to 1.7 min (32 k-points) on 16 vCPUs, summing to 6.6 min.", "r²SCAN single point, 3 runs (64 atoms): from 4 s (2×2×2 k-mesh, spin-polarised) to 6 s (32 k-points) on one H100 GPU, summing to 14 s.", "r²SCAN single point, 4 runs: from 10 s (8 atoms, 4×4×4 k-mesh) to 6.5 min (64 atoms, 32 k-points) on 4 vCPUs, summing to 15 min.", "Together these used 4.1 vCPU-hours and 14 s of an H100.", "Its runs, timed or not, include those on the perfect crystal."]}}